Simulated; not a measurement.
{"material": "amorphous As₅Se₆₃Te₃₂", "nominal_atomic_percent": {"As": 5.0, "Se": 63.0, "Te": 32.0}, "how_its_cells_were_made": "A learned potential (a NEP) cooled 6 melts of about 100 atoms (starting temperature 1200 K) at 0.7 K/ps, under 0.3 GPa, and another, PET-MAD, annealed them. VASP, in r²SCAN+rVV10 without spin, then relaxed each glass's atoms and volume at 0 K. The melts were cooled under a load, which was chosen to bring six trial glasses near their measured densities. So fast a quench leaves more disorder than a real glass has, and the composition may really crystallise or unmix.", "cell": "Number 4 of 6. One cell's values scatter about the glass's.", "atoms_in_the_cell": {"As": 6, "Se": 64, "Te": 32}, "structure": {"method": "A learned potential's quench, last relaxed in r²SCAN+rVV10 by our DFT code.", "cubic_cell_side_angstrom": 14.859, "positions_angstrom": {"As": [[2.89, 11.74, 7.14], [12.31, 6.4, 1.47], [2.91, 3.52, 5.01], [11.22, 12.62, 0.74], [1.2, 8.19, 10.86], [6.02, 0.98, 10.49]], "Se": [[10.83, 4.86, 12.51], [13.3, 10.07, 13.58], [5.86, 4.63, 11.62], [1.71, 1.37, 4.52], [3.84, 10.88, 11.91], [13.88, 1.21, 0.85], [3.96, 6.62, 5.95], [3.06, 4.21, 2.15], [1.54, 14.06, 13.3], [14.07, 12.01, 5.12], [7.04, 3.82, 7.49], [12.06, 0.69, 4.53], [7.81, 1.9, 11.83], [0.78, 6.84, 12.76], [12.04, 0.96, 6.88], [9.64, 3.53, 4.53], [10.55, 4.91, 1.12], [9.65, 1.01, 0.48], [5.31, 12.04, 6.73], [10.65, 4.01, 10.31], [1.66, 10.31, 12.46], [1.53, 13.05, 0.54], [1.41, 7.81, 2.75], [14.68, 12.44, 8.88], [0.79, 1.24, 8.68], [6.69, 8.44, 3.18], [10.79, 13.67, 4.05], [6.65, 2.5, 13.82], [7.39, 0.55, 0.2], [3.71, 0.6, 0.94], [0.98, 4.93, 5.1], [11.68, 10.61, 1.96], [6.1, 6.96, 9.02], [3.5, 3.18, 7.36], [3.02, 0.32, 8.69], [5.02, 6.79, 2.8], [8.92, 11.74, 0.46], [6.61, 10.75, 10.17], [3.28, 4.97, 14.55], [10.86, 9.75, 5.43], [12.72, 1.79, 13.71], [9.8, 12.13, 7.67], [8.5, 10.58, 11.56], [2.85, 9.58, 8.34], [5.0, 14.31, 12.01], [11.13, 11.24, 9.37], [12.14, 6.35, 3.96], [12.59, 5.02, 6.99], [5.51, 2.17, 6.68], [14.25, 4.95, 1.22], [8.2, 13.46, 8.78], [4.54, 2.94, 10.6], [12.31, 12.3, 13.45], [9.61, 7.98, 6.17], [8.51, 1.9, 3.16], [8.02, 8.25, 13.22], [13.95, 9.21, 10.28], [14.67, 13.56, 6.8], [5.06, 14.1, 3.6], [5.49, 11.85, 4.42], [12.65, 12.98, 9.85], [1.42, 3.18, 14.11], [13.48, 2.99, 2.31], [3.15, 12.88, 9.3]], "Te": [[7.76, 6.12, 14.8], [10.82, 0.15, 13.14], [10.52, 8.83, 13.68], [9.59, 0.6, 9.6], [1.96, 8.96, 0.1], [1.41, 7.88, 6.93], [14.1, 9.97, 1.14], [9.72, 2.13, 7.32], [7.72, 5.04, 5.29], [5.99, 7.87, 6.65], [5.05, 7.1, 0.25], [4.94, 2.54, 1.99], [1.29, 11.77, 3.66], [13.33, 5.14, 9.47], [11.87, 7.19, 11.85], [5.19, 8.74, 11.07], [1.25, 5.81, 9.04], [14.62, 1.13, 10.98], [3.35, 1.19, 13.23], [0.32, 3.76, 11.83], [3.53, 5.98, 12.0], [13.64, 8.87, 7.66], [3.38, 11.29, 0.86], [10.49, 7.61, 8.71], [8.76, 6.9, 2.45], [14.05, 3.2, 6.06], [7.98, 12.63, 13.18], [8.33, 14.51, 4.26], [3.46, 14.75, 5.57], [13.11, 8.59, 4.56], [8.62, 5.83, 9.66], [2.64, 9.4, 4.24]]}}, "density": {"method": "The volume that VASP's r²SCAN+rVV10 gave after the learned potential's quench.", "known_error": "It was about 4% under the measured density in 32 chalcogenide glasses and films.", "g_per_cm3": 4.85}, "thermal_conductivity": {"method": "Calculated by the harmonic theory of Allen and Feldman, in r²SCAN+rVV10 without spin, by our plane-wave PAW DFT code. That relaxed the cell's atoms again at its volume, to 0.003 eV/Å, and found its force constants by perturbation theory, at 300 eV and Γ. They were interpolated to 4×4×4 wavevectors. The long-ranged forces of the Born charges are left out in this cell, where the filled and empty levels at that k-point, which may be a defect's, lie within 0.5 eV, and the levels there are smeared by 0.05 eV. A mode's diffusivity sums its couplings to the others by the heat flux, and we gave that sum's delta function a Gaussian's standard deviation of 0.31 meV, which is four spacings of the lower half of the modes. The modes have Bose–Einstein statistics, and the structure is frozen at every temperature. Anharmonicity, the long free paths of sound waves, any electrons' heat and a film's interfaces are left out.", "known_error": "It usually reads low, and it failed its check on changes. For about 35 chalcogenide glasses and films at room temperature, it gave a median of about 0.75 of the measured value, and 0.6 to 1.15 for eight in ten. Most bulk selenides read about 0.7, as did Ge₂Sb₂Te₅, the best-measured film, while one laboratory's films and two Te-rich glasses mostly read high. It followed the changes among bulk Ge–Ga–Se glasses, but among like tellurides it did worse than assuming none. Other temperatures are unchecked, and many such glasses soften or crystallise below 600 K.", "cautions": ["Some of these results are doubtful; see the notes after them."], "at_300_k_w_per_m_k": 0.147, "along_x_y_and_z_at_300_k_w_per_m_k": [0.158, 0.128, 0.154], "by_temperature_w_per_m_k": {"100 K": 0.138, "150 K": 0.143, "200 K": 0.145, "250 K": 0.146, "300 K": 0.147, "400 K": 0.147, "500 K": 0.147, "600 K": 0.148}, "notes_on_the_results": {"cautions": ["In this cell, some interpolated modes away from Γ are imaginary, and are left out."]}}, "run_times": ["r²SCAN+rVV10 relaxation, perturbation theory and Allen–Feldman sums in our DFT code (102 atoms): 2,586 s on 16 vCPUs (AMD EPYC)."]}